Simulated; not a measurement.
{"formula": "Fe4ZnC", "space_group": "C2/c", "property": "magnetocrystalline anisotropy and orbital moments", "method": {"name": "r²SCAN with spin–orbit coupling, in the projected form, by second variation, summed by tetrahedra, without the spins' canting", "program": "dft", "known_error": "On 20 ferromagnetic metals in our tests, given their measured structures and orders, it had the measured easy direction for 16 and the anisotropy constant within a factor of two for 10, but another order can reverse its sign. r²SCAN has no unique form for spins that can tilt. On 60 random magnets with small cells, in the DFT code but with smearing, older PAW data and coarser k-meshes, the spin–orbit part in its multicollinear form, which we trust less, differed from the projected form's by a median of 21%, and had the other sign for 6."}, "notes": ["The anisotropy field is 2K/M, the magnetic hardness is √(K/μ₀M²), and the bound on the energy product is for a coercivity as large as that field.", "The anisotropy is for 0 K, and includes the dipolar energy. We haven't tested the orbital moments against measurements.", "An element's sites are numbered as they come in the structure.", "The remaining notes are on the crystal's structure and ground state.", "r²SCAN puts the magnetic metals Cr, Fe and Co too low in energy beside many of their compounds, so one that has been made can seem unstable, most of all where that element is among its competing phases.", "r²SCAN can give a metal moments that are too large, or that the real one lacks, and can choose the wrong order."], "structure": {"cell": {"a": 11.842, "b": 4.66, "c": 4.981, "beta": 106.51}, "sites": [["Fe", "8f", 0.097, 0.0704, 0.9716], ["Fe", "8f", 0.1974, 0.3977, 0.6283], ["Zn", "4e", 0, 0.4259, 0.25], ["C", "4c", 0.25, 0.25, 0]], "relaxed_in": "r²SCAN", "starting_structure": "a calculated one from the Alexandria database"}, "values": {"anisotropy_constant_MJ_per_m3": 0.81, "anisotropy_energy_meV_per_magnetic_atom": 0.083, "easy_axis": "[−0.04 0 1]", "hard_axis": "[1 0 0.87]", "direction_is_clear_of_the_k_point_error": true, "anisotropy_field_T": 1.2, "magnetic_hardness_parameter": 0.6, "bound_on_the_energy_product_kJ_per_m3": 557, "spin_magnetisation_T": 1.67, "orbital_moments_μB": {"spins along [−0.04 0 1]": {"Fe1": 0.052, "Fe2": 0.066, "Zn": -0.002, "C": -0.003}, "spins along b": {"Fe1": 0.061, "Fe2": 0.055, "Zn": -0.002, "C": -0.002}}}, "ground_state": {"method": "r²SCAN", "program": "dft", "energy_above_hull_meV_per_atom": 120, "magnetic_order": "ferromagnetic"}, "notes_on_the_results": {"notes": ["Spin–orbit coupling is added to the collinear state by second variation. In r²SCAN the spin moments within atomic spheres are Fe1 2.53, Fe2 2.16, Zn −0.06, C −0.17 μB.", "The easiest direction is [−0.04 0 1]. Spins along b cost 0.083 meV per magnetic atom more, and along [1 0 0.87], the hardest, 0.087. The barrier between the first two is K = 0.81 MJ/m³, to within about 0.01 from the k-points and how they are summed.", "In meV per magnetic atom, the energy along b less that along [−0.04 0 1] is made of +0.071 from spin–orbit coupling in second variation with smearing, −0.002 from removing the smearing and +0.014 from the dipolar fields between the atoms (without a sample's shape). Half the change in each element's spin–orbit energy is Fe +0.079, Zn −0.007, C +0.000. That splits what two elements cause together equally between them, and would add up to the first part if second order were exact.", "Orbital moments are means over a site's atoms, projected on orthogonalised (Löwdin) atomic orbitals, in second variation, and positive where parallel to the atom's spin.", "The dipolar part is summed over the spin density of the run without spin–orbit coupling. It leaves out each atom's field on itself, taking an atom to be all the points that lie nearest to it.", "In its projected form, r²SCAN sees the spin density only along the direction that is being tested, so a tilt of the spins away from that direction has no exchange field. Symmetry lets the spins cant when they lie along some of these directions. The projected form leaves out the energy of that canting, which can exceed the whole anisotropy, and reverse its sign.", "The finest k-mesh has 2,880 points. The directions' energies are summed on it by tetrahedra, which have no smearing but converge more slowly with the k-mesh. The density, the spin and orbital moments and the elements' shares have a Gaussian smearing of 0.1 eV. The PAW data and the cutoff, of 561 eV, are the defaults of the DFT code."]}, "run_times": {"this_property": ["r²SCAN single point (12 atoms, 360 k-points, spin-polarised): 31 s on 8 vCPUs (Intel Xeon).", "NumPy and SciPy, dipolar sum over the spin density: 5 s on 8 vCPUs (Intel Xeon).", "r²SCAN single point with force-theorem magnetic anisotropy, continued from the converged state (12 atoms, 360 k-points, 2,880-point k-mesh for the non-self-consistent bands, spin-polarised): 6.7 min on 8 vCPUs (Intel Xeon).", "Together these used 58 vCPU-minutes."]}}